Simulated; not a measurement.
{"property": "cleavage", "host": "TiSi2", "host_structure": "C40", "plane": "(0 0 0 1)", "series": ["The cleavage of C40 TiSi2", "The cleavage of C40 crystals on (0 0 0 1)"], "definition": "The work of separation is the energy to part the crystal at a cut, per unit area, and so is the sum of the two new faces' energies. The rigid one moves the two sides apart with no atom relaxed, and the traction is its slope with the opening. The cut is the one with the lowest relaxed work that was found in the plane's own cell, and the lowest work also counts any wider cell that was searched. Griffith's toughness is the stress intensity at which a sharp mode-I crack on this plane releases the lowest work, by anisotropic elasticity in plane strain. It is given as a range over the directions of the crack's front. It leaves out lattice trapping and plastic flow, so a ductile metal's real toughness is far higher. The z axis is the plane's normal, so a slab's upper face is (0 0 0 1).", "method": "r²SCAN in VASP 6.6.1 (a patched build), on 27 atoms that are 19.7 Å thick, in a cell of 4.71 × 4.71 Å at 60°, with about 12.5 Å of vacuum once they're apart. The learned potential PET-MAD ranked 3 cuts of the plane's own cell, and searched the lowest for other forms, in 92 relaxations from shakes and bursts of heat. It searched 2 doubled cells likewise, for reconstructions and stepped cuts, in 834 more. r²SCAN then relaxed the starts that are listed, and every value and structure here is DFT's. No atom was added or removed, and a reconstruction of a longer period would be missed. Proposed forms in which a layer peels off were left out, since in a metastable crystal they begin another phase. So were clean faces on which the search's heat or hard shakes had put an atom on another element's site, or sunk one metal below another, which takes diffusion. The slab's middle, with 9 of its atoms, was held as in the crystal. The rest was relaxed on 25 k-points, and the energy is on 75 k-points, with Methfessel–Paxton smearing of 0.2 eV and, where its faces differ, a dipole correction. A relaxation had that only if the slab has a gap and its two vacuum levels differ by over 1 eV. The closed cell has the same points in the plane, and its cut was opened by lengthening its third vector, with fewer points along that as it opens, which can move the curve's tail by up to 3% of the work. All values are from plane waves to 600 eV and the PAW datasets Ti_sv_GW and Si. Stresses were corrected for the basis's Pulay stress. Moments, parallel on each face, were tried on any d elements among the atoms that lose bonds. A magnetic state is given if it's over 4 meV lower, so where moments are just setting in, a traction can be too high by a few per cent of the peak. PBEsol, RPBE and r²SCAN+rVV10 repeated the key energies, and the traction at r²SCAN's peak, as single points on its structures, strained to their own lattices, but for r²SCAN+rVV10, which is on r²SCAN's. The other functionals had the starting moments of r²SCAN's magnetic states, and tried no others. Bader's charges are from critic2. Neighbours are listed out to 3.11 Å, or to 1.22 times the nearest one's distance if that is more, and gaps are those on the k-mesh. There is no spin–orbit coupling, zero-point motion or temperature.", "known_errors": "The main method missed its check against published measurements, most of them taken from abstracts or at second hand: Griffith's toughness was off by 64% (1.3 MPa√m) at the median of 12 measured planes of metallic crystals, and too low in 9, as plastic flow adds to the real one, and the order was right in 60% of the pairs whose measurements differ by over 30%. The plane of lowest toughness was one that is seen to cleave most readily in 36 of 47 crystals. In a sample of planes, a finer k-mesh or a thicker slab moved the work by under 1%, but by 3% where a face reconstructs deeply. Single points in a second code, our DFT code, on the same structures gave most works within 2%, and all within about 4%. With dispersion a slab still attracts its images: twice the vacuum raised such functionals' works by up to 0.013 J/m², which is 3% of a layered crystal's. A harder search of the wider cells was then added wherever a wider form competes, except in metallic elements, but such a plane may have a still lower one. The traction is that of the cut of the lowest rigid work, and on the learned potential another cut's peak is over 10% lower in 4% of planes.", "rigid_work_of_separation_J_per_m2": {"r2SCAN": 3.81, "PBEsol": 4.06, "RPBE": 3.33, "r2SCAN+rVV10": 4.28}, "relaxed_work_of_separation_J_per_m2": {"r2SCAN": 3.74, "PBEsol": 4.0, "RPBE": 3.27, "r2SCAN+rVV10": 4.21}, "agreement_on_the_lowest_work": "The methods span 0.94 J/m², or 25% of their mean size.", "peak_traction_GPa": {"r2SCAN": 31.9, "PBEsol": 32.9, "RPBE": 28.9, "r2SCAN+rVV10": 32.8}, "agreement_on_the_traction": "The methods span 4 GPa, or 13% of their mean size.", "opening_at_the_peak_r2SCAN_ang": 0.49, "Griffith_toughness_r2SCAN_MPa_sqrt_m": [1.12, 1.12], "stiffness_along_the_normal_r2SCAN_GPa": 416, "cut": {"bonds_broken_in_the_cell": "2 Si–Si of 2.55 Å, 4 Ti–Si of 2.59 Å", "outermost_atoms": "1 Ti + 2 Si on both faces", "gap_between_its_atomic_planes_ang": 2.19, "bonds_broken_per_nm2": 31.3, "rigid_work_per_broken_bond_r2SCAN_eV": 0.76}, "perfect_crystal_r2SCAN": {"space_group": "P6_222 (180)", "conventional_cell_to_which_the_indices_refer": {"a_ang": 4.706, "c_ang": 6.559, "gamma": 120.0}, "atoms": [{"element": "Ti", "neighbours_ang": "4 Si at 2.585, 4 Si at 2.697, 2 Si at 2.759", "bader_charge_e": 1.23}, {"element": "Si", "neighbours_ang": "2 Si at 2.552, 2 Ti at 2.585, 1 Si at 2.633, 2 Ti at 2.697, 1 Ti at 2.759, 2 Si at 2.760", "bader_charge_e": -0.62}]}, "rigid_opening_r2SCAN": {"columns": ["opening_ang", "energy_J_per_m2", "traction_GPa"], "rows": ["0 | 0.0 | 0.02", "0.15 | 0.152 | 18.5", "0.3 | 0.511 | 28.2", "0.45 | 0.967 | 31.7", "0.49 | 1.095 | 31.9", "0.6 | 1.444 | 30.8", "0.8 | 2.02 | 26.3", "1.05 | 2.589 | 19.4", "1.4 | 3.112 | 11.0", "1.9 | 3.509 | 4.47", "2.6 | 3.696 | 1.53", "3.6 | 3.782 | 0.38", "apart | 3.809 | –"]}, "starts_on_the_coarser_mesh_r2SCAN": [{"start": "the rigid cut", "work_J_per_m2": 3.74, "ended": "as the one given"}, {"start": "the rigid cut", "cut": {"bonds_broken_in_the_cell": "2 Si–Si of 2.55 Å, 4 Ti–Si of 2.59 Å, 1 Si–Si of 2.63 Å, 2 Ti–Si of 2.70 Å, 1 Ti–Si of 2.76 Å, 2 Si–Si of 2.76 Å", "outermost_atoms": "1 Si on the upper face and 1 Ti + 1 Si on the lower", "shape": "it shares one atomic plane's atoms between the sides"}, "work_J_per_m2": 4.38}, {"start": "the potential's lowest", "cut": {"bonds_broken_in_the_cell": "2 Si–Si of 2.55 Å, 4 Ti–Si of 2.59 Å, 1 Si–Si of 2.63 Å, 2 Ti–Si of 2.70 Å, 1 Ti–Si of 2.76 Å, 2 Si–Si of 2.76 Å", "outermost_atoms": "1 Si on the upper face and 1 Ti + 1 Si on the lower", "shape": "it shares one atomic plane's atoms between the sides"}, "work_J_per_m2": 4.37}, {"start": "a shake of the best", "work_J_per_m2": 3.74}, {"start": "the potential's lowest", "cells": 2, "work_J_per_m2": 3.77}, {"start": "the potential's lowest", "cells": 2, "work_J_per_m2": 3.82}], "relaxed_slab_r2SCAN": {"work_function_eV": 3.75, "outermost_atoms_of_either_face": [{"element": "Ti", "depth_ang": 0.0, "moved_outwards_ang": 0.02, "moved_sideways_ang": 0.0, "neighbours_ang": "2 Si at 2.608, 2 Si at 2.682, 2 Si at 2.715, 2 Si at 2.758", "bader_charge_e": 1.21}, {"element": "Si", "depth_ang": 0.07, "moved_outwards_ang": -0.05, "moved_sideways_ang": 0.06, "neighbours_ang": "1 Si at 2.527, 1 Ti at 2.553, 1 Si at 2.639, 1 Ti at 2.682, 1 Ti at 2.715, 1 Si at 2.726, 1 Ti at 2.758, 1 Si at 2.789", "bader_charge_e": -0.64}, {"element": "Ti", "depth_ang": 2.21, "moved_outwards_ang": 0.0, "moved_sideways_ang": 0.0, "neighbours_ang": "2 Si at 2.553, 2 Si at 2.596, 2 Si at 2.671, 2 Si at 2.715, 2 Si at 2.767", "bader_charge_e": 1.22}, {"element": "Si", "depth_ang": 2.22, "moved_outwards_ang": -0.02, "moved_sideways_ang": 0.03, "neighbours_ang": "1 Si at 2.527, 1 Si at 2.538, 1 Ti at 2.575, 1 Ti at 2.608, 1 Si at 2.619, 1 Ti at 2.671, 1 Ti at 2.715, 1 Si at 2.725, 1 Ti at 2.767, 1 Si at 2.811", "bader_charge_e": -0.59}], "structure": {"cell_ang": [[4.706, 0.0, 0.0], [2.353, 4.076, 0.0], [0.0, 0.0, 30.0]], "atoms_ang": ["Ti -1.177 -2.038 6.229", "Si -3.505 -0.643 6.299", "Si -1.201 0.643 6.299", "Ti -1.177 2.038 8.438", "Si -1.121 -0.677 8.453", "Si -3.585 0.677 8.453", "Ti -2.353 0.000 10.610", "Si -2.358 -2.764 10.637", "Si -2.349 2.764 10.637", "Ti -1.177 -2.038 12.809", "Si -3.566 -0.658 12.809", "Si -1.140 0.658 12.809", "Ti -1.177 2.038 14.995", "Si -1.140 -0.658 14.995", "Si -3.566 0.658 14.995", "Ti -2.353 0.000 17.182", "Si -2.353 -2.759 17.182", "Si -2.353 2.759 17.182", "Ti -1.177 -2.038 19.380", "Si -3.572 -0.660 19.354", "Si -1.134 0.660 19.354", "Ti -1.177 2.038 21.553", "Si -1.147 -0.633 21.538", "Si -3.560 0.633 21.538", "Ti -2.353 0.000 23.762", "Si -2.310 -2.714 23.692", "Si -2.397 2.714 23.692"]}}, "run_times": ["r²SCAN relaxation of the crystal, in VASP (9 atoms): 406 s on 32 vCPUs (Intel Xeon).", "a search of cuts and their faces on the learned potential PET-MAD (27 atoms): 274 s on 16 vCPUs (AMD EPYC).", "r²SCAN relaxation of a slab, in VASP, 7 runs (27 to 54 atoms): 697 to 3,666 s each on 32 vCPUs (AMD EPYC, Intel Xeon).", "r²SCAN trial of moments, in VASP (27 atoms): 736 s on 32 vCPUs (AMD EPYC).", "r²SCAN relaxation of a slab, from a shake, in VASP (27 atoms): 1,273 s on 32 vCPUs (AMD EPYC).", "r²SCAN single point of a slab, in VASP, 4 runs (27 atoms): 278 to 1,753 s each on 32 vCPUs (AMD EPYC).", "r²SCAN single point of the closed cell, in VASP (27 atoms): 272 s on 32 vCPUs (AMD EPYC).", "r²SCAN single point of a partly opened cut, in VASP, 11 runs (27 atoms): 264 to 678 s each on 32 vCPUs (AMD EPYC, Intel Xeon).", "PBEsol relaxation of the crystal, in VASP (9 atoms): 133 s on 32 vCPUs (AMD EPYC).", "PBEsol single point of the closed cell, in VASP (27 atoms): 151 s on 32 vCPUs (Intel Xeon).", "PBEsol single point of a slab, in VASP, 2 runs (27 atoms): 223 to 359 s each on 32 vCPUs (AMD EPYC).", "PBEsol single point of a partly opened cut, in VASP (27 atoms): 291 s on 32 vCPUs (AMD EPYC).", "RPBE relaxation of the crystal, in VASP (9 atoms): 125 s on 32 vCPUs (AMD EPYC).", "RPBE single point of the closed cell, in VASP (27 atoms): 142 s on 32 vCPUs (Intel Xeon).", "RPBE single point of a slab, in VASP, 2 runs (27 atoms): 284 to 305 s each on 32 vCPUs (AMD EPYC).", "RPBE single point of a partly opened cut, in VASP (27 atoms): 322 s on 32 vCPUs (Intel Xeon).", "r²SCAN+rVV10 single point of the closed cell, in VASP (27 atoms): 272 s on 32 vCPUs (Intel Xeon).", "r²SCAN+rVV10 single point of a slab, in VASP, 2 runs (27 atoms): 712 to 747 s each on 32 vCPUs (AMD EPYC).", "r²SCAN+rVV10 single point of a partly opened cut, in VASP (27 atoms): 543 s on 32 vCPUs (Intel Xeon).", "a search of faces in a wider cell on the learned potential PET-MAD, 4 runs (54 atoms): 766 to 1,814 s each on 16 vCPUs (AMD EPYC).", "r²SCAN phonons and stiffness of the unstrained crystal, in VASP (36 atoms): 4,955 s on 32 vCPUs (AMD EPYC)."]}